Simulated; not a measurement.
{"formula": "NbMnCo4", "space_group": "F-43m", "property": "electric field gradients and quadrupole couplings", "method": {"name": "r²SCAN", "program": "dft", "known_error": "In our tests on 74 crystals, none a known magnet or with a U, 83 quadrupole couplings lay typically 10% from the measured ones, but small ones can be far off, and in four salts with nearly degenerate d orbitals Fe's Mössbauer splittings were mostly 1.6 to 3 times too large."}, "notes": ["The gradients are for atoms at rest. Vzz is the tensor's principal value of largest size. A coupling is the size of eQVzz/h, for the isotope's tabulated quadrupole moment Q (Stone, IAEA, INDC(NDS)-0833, 2021).", "The gradients are those of the magnetic state, whose order, uneven filling of the orbitals or slight distortion can give a site a gradient or an asymmetry that the structure's symmetry forbids. Where it makes a site's atoms differ, the largest is given. An NQR line leaves out the hyperfine field of that order, which would split it.", "The remaining notes are on the crystal's structure and ground state.", "r²SCAN puts the magnetic metals Cr, Fe and Co too low in energy beside many of their compounds, so one that has been made can seem unstable, most of all where that element is among its competing phases.", "r²SCAN can give a metal moments that are too large, or that the real one lacks, and can choose the wrong order."], "values": {"sites": {"Nb": {"Vzz_1e21_V_per_m2": 0.0}, "Mn": {"Vzz_1e21_V_per_m2": 0.0}, "Co": {"Vzz_1e21_V_per_m2": -5.44, "asymmetry": 0.0, "Vzz_axis": "along ⟨111⟩", "isotope": "59Co", "quadrupole_coupling_size_MHz": 55.3, "highest_NQR_line_MHz": 11.8}}}, "structure": {"cell": {"a": 6.674}, "sites": [["Nb", "4a", 0, 0, 0], ["Mn", "4c", 0.25, 0.25, 0.25], ["Co", "16e", 0.6244, 0.6244, 0.6244]], "relaxed_in": "r²SCAN", "starting_structure": "a calculated one from the Open Quantum Materials Database"}, "ground_state": {"method": "r²SCAN", "program": "dft", "energy_above_hull_meV_per_atom": 21, "magnetic_order": "ferrimagnetic"}, "notes_on_the_results": {"notes": ["Among the atoms of Co, Vzz lies along 4 different directions.", "By Löwdin's projections, Co's d orbitals hold 7.78 electrons, and dxy + dx²−y² − (dxz + dyz)/2 − dz² is −0.04, with z along the axis of Vzz. These counts move charge from anions to cations, so they compare only between sites with like neighbours, and to about 0.03 electron. A positive imbalance makes Vzz more positive, but uneven p orbitals, which aren't counted, often outweigh it."]}, "run_times": {"this_property": ["r²SCAN single point with electric field gradients, 2 runs (6 atoms, spin-polarised): 72 s (14×14×14 k-mesh) and 1.9 min (17×17×17 k-mesh) on 4 vCPUs (AMD EPYC).", "r²SCAN single point (6 atoms, 11×11×11 k-mesh, spin-polarised): 54 s on 4 vCPUs (AMD EPYC).", "Together these used 16 vCPU-minutes."]}}